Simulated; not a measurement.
{"formula": "NaCuTeSe3", "space_group": "P2_1/m", "property": "electric field gradients and quadrupole couplings", "method": {"name": "r²SCAN+rVV10", "program": "dft", "known_error": "In our tests on 74 crystals, 83 quadrupole couplings of various elements lay typically 10% from the measured ones, and within 25% four times in five, though small ones can be far off."}, "notes": ["The gradients are for atoms at rest. Vzz is the tensor's principal value of largest size. A coupling is the size of eQVzz/h, for the isotope's tabulated quadrupole moment Q (Stone, IAEA, INDC(NDS)-0833, 2021). A site's number counts its element's sites in the structure's order.", "Spin–orbit coupling is left out, which can move the gradients at and beside Te. In our tests it moved some heavy elements' by next to nothing, and Bi's in Bi₂Se₃ by over half.", "The remaining notes are on the crystal's structure and ground state.", "r²SCAN+rVV10 puts Cu's and Ag's filled d levels too high, so such a compound's gap is typically 0.6 to 1.1 eV too narrow, and can close."], "caution": "Some of these results are doubtful; see the notes after them.", "values": {"sites": {"Na": {"Vzz_1e21_V_per_m2": -0.41, "asymmetry": 0.29, "isotope": "23Na", "quadrupole_coupling_size_MHz": 1.04, "highest_NQR_line_MHz": 0.526}, "Cu": {"Vzz_1e21_V_per_m2": -2.25, "asymmetry": 0.67, "Vzz_axis": "along b", "isotope": "63Cu", "quadrupole_coupling_size_MHz": 12.0, "highest_NQR_line_MHz": 6.42}, "Te": {"Vzz_1e21_V_per_m2": -7.11, "asymmetry": 0.47}, "Se1": {"Vzz_1e21_V_per_m2": 20.9, "asymmetry": 0.08}, "Se2": {"Vzz_1e21_V_per_m2": -6.96, "asymmetry": 0.05}, "Se3": {"Vzz_1e21_V_per_m2": -20.1, "asymmetry": 0.1}}}, "structure": {"cell": {"a": 8.609, "b": 3.991, "c": 8.542, "beta": 102.97}, "sites": [["Na", "2e", 0.2449, 0.25, 0.1836], ["Cu", "2e", 0.5742, 0.25, 0.0706], ["Te", "2e", 0.1588, 0.25, 0.6697], ["Se", "2e", 0.4826, 0.25, 0.7777], ["Se", "2e", 0.8146, 0.25, 0.5559], ["Se", "2e", 0.8763, 0.25, 0.1103]], "relaxed_in": "r²SCAN+rVV10", "starting_structure": "a calculated one from the Alexandria database"}, "ground_state": {"method": "r²SCAN+rVV10", "program": "dft", "energy_above_hull_meV_per_atom": 74, "magnetic_order": "none"}, "notes_on_the_results": {"notes": ["By Löwdin's projections, Cu's d orbitals hold 9.82 electrons, and dxy + dx²−y² − (dxz + dyz)/2 − dz² is −0.02, with z along the axis of Vzz. These counts move charge from anions to cations, so they compare only between sites with like neighbours, and to about 0.03 electron. A positive imbalance makes Vzz more positive, but uneven p orbitals, which aren't counted, often outweigh it.", "At Na, Te, Se1, Se2 and Se3, a coarser mesh of k-points may change the gradient by up to a quarter, or by 0.04 × 10²¹ V/m² where it is small."]}, "run_times": {"this_property": ["r²SCAN+rVV10 single point with electric field gradients, 2 runs (12 atoms): 27 s (336 k-points) and 31 s (648 k-points) on 16 vCPUs (Intel Xeon).", "r²SCAN+rVV10 single point (12 atoms, 336 k-points): 27 s on 16 vCPUs (Intel Xeon).", "Together these used 23 vCPU-minutes."]}}